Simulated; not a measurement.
{"formula": "Ba8Au2Zn", "space_group": "P1", "property": "a calculation that gave no result", "of": {"calculation": "the analysis of the Fermi level", "settings": {"has_empty_d": true}}, "method": {"name": "the analysis of the Fermi level, for the crystal as relaxed in r²SCAN", "program": "dft"}, "caution": "The crystal's structure or ground state is in some doubt; see the notes after the results.", "structure": {"cell": {"a": 7.94, "b": 8.439, "c": 16.467, "alpha": 97.76, "beta": 100.79, "gamma": 95.73}, "sites": [["Ba", "1a", 0, 0, 0], ["Ba", "1a", 0.0043, 0.4945, 0.6188], ["Ba", "1a", 0.3864, 0.8926, 0.5901], ["Ba", "1a", 0.3933, 0.3692, 0.9541], ["Ba", "1a", 0.4235, 0.0555, 0.3665], ["Ba", "1a", 0.4291, 0.5403, 0.2287], ["Ba", "1a", 0.4802, 0.3511, 0.714], ["Ba", "1a", 0.4896, 0.8602, 0.8507], ["Ba", "1a", 0.499, 0.0012, 0.1216], ["Ba", "1a", 0.5081, 0.5057, 0.4901], ["Ba", "1a", 0.8906, 0.3985, 0.085], ["Ba", "1a", 0.8952, 0.8917, 0.464], ["Ba", "1a", 0.9305, 0.5582, 0.8659], ["Ba", "1a", 0.9366, 0.0365, 0.7341], ["Ba", "1a", 0.9672, 0.8521, 0.2216], ["Ba", "1a", 0.9818, 0.3659, 0.3486], ["Au", "1a", 0.1813, 0.1871, 0.1949], ["Au", "1a", 0.2218, 0.7177, 0.3866], ["Au", "1a", 0.6904, 0.686, 0.6919], ["Au", "1a", 0.7315, 0.2152, 0.8845], ["Zn", "1a", 0.214, 0.2127, 0.5215], ["Zn", "1a", 0.6981, 0.7058, 0.0247]], "relaxed_in": "r²SCAN", "starting_structure": "a calculated one from the Alexandria database"}, "ground_state": {"method": "r²SCAN", "program": "dft", "energy_above_hull_meV_per_atom": 60, "magnetic_order": "ferromagnetic", "kind_of_order_is_decided_in_this_method": false}, "notes_on_the_results": {"notes": ["The DFT code has no result, since this run didn't finish.", "The remaining notes are on the crystal's structure and ground state.", "The crystal's relaxation began in space group Cm with 11 atoms in the primitive cell, and didn't keep that symmetry.", "The magnetic order is undecided, since the orders that were compared may have ended in different structures or states. DFT often gives a metal weak moments that the real one lacks, so this one's may not be real."]}, "run_times": {"this_calculation": ["r²SCAN single point with density of states (22 atoms, 75 k-points, 360-point k-mesh for the density of states, spin-polarised): 84 min on 32 vCPUs (Intel Xeon).", "r²SCAN single point with density of states, with its SCF unconverged (22 atoms, 196 k-points, 360-point k-mesh for the density of states, spin-polarised): 4.3 h on 16 vCPUs (Intel Xeon).", "r²SCAN single point with density of states, out of memory (22 atoms, 196 k-points, 360-point k-mesh for the density of states, spin-polarised): 4 s on 32 vCPUs (Intel Xeon).", "r²SCAN single point with density of states, unfinished (22 atoms, 196 k-points, 360-point k-mesh for the density of states, spin-polarised): 5.1 h on 16 vCPUs (Intel Xeon).", "Together these used 194 vCPU-hours."]}}